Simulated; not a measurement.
{"formula": "Ta2Fe3Ge", "space_group": "P6_3/mmc", "property": "plasma frequency and Fermi velocity", "method": {"name": "r²SCAN", "program": "The DFT code and BoltzTraP2 26.3.1", "known_error": "In our tests on 28 metals, its plasma frequencies missed the measured ones by 13% in the median and were mostly too high, most of all in the magnets Fe and FeSn, at 1.7 and 2.6 times the measured."}, "notes": ["BoltzTraP2 interpolated the bands from 1680 irreducible k-points. The sums over the Fermi surface are at 300 K, without spin–orbit coupling. The plasma frequency is Drude's, unscreened. All electrons are taken to have one mean free path λ, which isn't calculated. Correlations that make electrons heavier are left out.", "These are the figures of the magnetic order that is given, and can change much with that order.", "The remaining notes are on the crystal's structure and ground state.", "r²SCAN can give a metal moments that are too large, or that the real one lacks, and can choose the wrong order."], "structure": {"cell": {"a": 4.84, "c": 8.063}, "sites": [["Ta", "4f", "1/3", "2/3", 0.0649], ["Fe", "6h", 0.828, 0.656, 0.25], ["Ge", "2a", 0, 0, 0]], "relaxed_in": "r²SCAN", "starting_structure": "a calculated one, made by putting other elements into a structure from the Materials Project or the Crystallography Open Database and relaxing it with the learned potential PET-OMat"}, "values": {"plasma_frequency_eV": 2.1, "rms_fermi_velocity_1e5_m_per_s": 1.61, "resistivity_times_mean_free_path_1e-16_ohm_m2": 19.7, "lowest_plasma_frequency_eV": 1.88, "highest_plasma_frequency_eV": 2.49, "resistivity_times_mean_free_path_along_best_axis_1e-16_ohm_m2": 15.5, "resistivity_times_mean_free_path_along_worst_axis_1e-16_ohm_m2": 22.9}, "ground_state": {"method": "r²SCAN", "program": "dft", "energy_above_hull_meV_per_atom": 0, "magnetic_order": "antiferromagnetic"}, "notes_on_the_results": {"notes": ["The plasma frequency is 1.88 eV in the ab plane and 2.49 along c, with a root mean square of 2.10. On their own k-mesh, these sums have 0.89 states per eV and atom at the Fermi level.", "The resistivity times λ is 22.9 × 10⁻¹⁶ Ω m² in the ab plane and 15.5 along c, with a harmonic mean of 19.7."]}, "run_times": {"this_property": ["r²SCAN single point with band energies, 12 runs (12 atoms, 600 k-points, spin-polarised): from 24 s (bands at 56 k-points) to 73 s (bands at 337 k-points) on 16 vCPUs (AMD EPYC), summing to 11 min.", "BoltzTraP2, band interpolation and Boltzmann transport, 5 runs (12 atoms, 12 bands): from 4 s (56 irreducible k-points) to 29 s (1,680 irreducible k-points) on 4 vCPUs (AMD EPYC), summing to 53 s.", "Together these used 2.9 vCPU-hours."]}}